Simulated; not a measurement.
{"formula": "MnSiO3", "space_group": "P2_1/c", "property": "a calculation that gave no result", "of": {"calculation": "a core-hole calculation", "settings": {"element": "Mn", "functional": "hse06"}}, "method": {"name": "a core-hole calculation in HSE06, for the crystal as relaxed in r²SCAN+U (U = 1.7 eV on Mn)", "program": "dft"}, "notes": ["The remaining notes are on the crystal's structure and ground state.", "The measured crystal that matches it was made under high pressure, and may be only metastable at normal pressure.", "In our tests on oxides of divalent Mn or Ni, the gap in r²SCAN with a U was mostly too narrow, by up to 1.8 eV.", "r²SCAN+U can choose the wrong magnetic order, or give one to a crystal that really has none."], "structure": {"cell": {"a": 9.616, "b": 9.234, "c": 5.318, "beta": 102.89}, "sites": [["Mn", "4e", 0.2481, 0.0122, 0.4797], ["Mn", "4e", 0.249, 0.649, 0.4836], ["Si", "4e", 0.0505, 0.1653, 0.8004], ["Si", "4e", 0.4552, 0.1628, 0.2414], ["O", "4e", 0.1013, 0.213, 0.1081], ["O", "4e", 0.1225, 0.6593, 0.77], ["O", "4e", 0.1297, 0.0182, 0.7548], ["O", "4e", 0.3722, 0.6615, 0.1945], ["O", "4e", 0.3801, 0.0071, 0.2187], ["O", "4e", 0.3968, 0.2404, 0.4792]], "relaxed_in": "r²SCAN+U (U = 1.7 eV on Mn)", "starting_structure": "a measured one from the Crystallography Open Database"}, "ground_state": {"method": "r²SCAN+U", "program": "dft", "energy_above_hull_meV_per_atom": 0, "magnetic_order": "antiferromagnetic"}, "notes_on_the_results": {"notes": ["It was stopped before it finished."]}, "run_times": {"this_calculation": ["HSE06 single point (40 atoms, 10 k-points, spin-polarised): 84 s on 16 vCPUs (AMD EPYC).", "PBEsol+U DFPT permittivity and Born charges with their ground state (40 atoms, 20 k-points, further k-points of its own for the field's response, spin-polarised): 2.1 min on 16 vCPUs (AMD EPYC).", "pydefect, image-charge correction: 2 s on 4 vCPUs (AMD EPYC).", "HSE06 ΔSCF core-level binding energy from a ground state and a core-hole run, unfinished (80 atoms, 5 k-points, spin-polarised): 6.0 h on 16 vCPUs (AMD EPYC).", "Together these used 97 vCPU-hours."]}}